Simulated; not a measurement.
{"material": "amorphous In₀.₆Ti₀.₄O₁.₇ on GaN", "family": "amorphous insulators on GaN and silicon carbide", "design": {"channel": "GaN", "host": "In", "guest": "Ti", "share": 0.4, "nitrogen": 0}, "what": "one periodic stack of amorphous In₀.₆Ti₀.₄O₁.₇ and GaN(0001), with two interfaces", "formula": "Ga120In26Ti17H18N120O82", "method": "Quenched from the melt with the learned potential PET-MAD, and partly relaxed in r²SCAN with the channel's inner planes held. The barriers use this stack's line-up, HSE06 edges for the channel, and dielectric-dependent PBE0 edges for the vibrating glass. The channel is two mirrored halves, whose backs are capped with hydrogen and face each other across a gap.", "check_against_measurements": {"summary": "Barriers for holes were compared with 18 photoemission values from three groups, mostly of simple oxides on GaN. A change of insulator within one group's values was 0.63 eV off, against 1.03 eV for predicting no change, but among the metal oxides alone it was hardly better than predicting no change. Barriers for electrons failed the same check (1.6 eV off, no better than no change), and oxynitrides, the interface's own dipole and the other properties are unchecked.", "properties": {"barrier for holes": {"bar": "missed, with an error in a change of 0.63 eV, where 0.5 was allowed and predicting no change gives 1.03", "least_change_taken_as_resolved": "0.65 eV"}}, "failed": {"barrier for electrons": "an error in a change of 1.63 eV, against a bar of 0.50 and 1.60 for predicting no change"}}, "known_limit": "Against 12 measured cases on GaN and SiC, ten of this method's conduction edges were within about 0.8 eV, as often high as low. MgO's was about 3 eV too low, and that of an oxide of Al and Ti 1.5 eV too high. So a change in the barrier for electrons between insulators was no better than predicting none.", "caveats": ["By our own rule, a cell is partly crystallised if its cations' strongest Bragg peak is over half a perfect crystal's. Glassy ones have 0.15 to 0.4 of it, and some lie between.", "The hybrid's gaps of these glasses can miss those of real films by about 2 eV either way. Silica's is 9.9 eV against a measured 8.9 (Afanas'ev and Stesmans, 2000), and MgO's barriers on GaN are 2.3 eV for holes and 0.1 for electrons, against a measured 1.2 and 2.8 (Supardan and colleagues, 2019)."], "quench_ps": 14.1, "partly_crystallised": false, "strongest_bragg_peak_of_the_cations": 0.32, "barriers_ev": {"electrons": -0.29, "holes": 1.22}, "r2scan_gap_at_one_k_point_ev": 2.109, "largest_force_left_ev_angstrom": 0.216, "structure_from_learned_potential": {"lattice_angstrom": [[9.567, 5.524, 0.0], [-9.567, 5.524, 0.0], [0.0, 0.0, 46.96]], "sites_fractional": [["Ga", 0.9961, 0.4969, 0.5973], ["Ga", 0.1665, 0.8351, 0.5976], ["Ga", 0.9987, 0.0007, 0.5966], ["Ga", 0.1664, 0.3362, 0.5969], ["Ga", 0.3336, 0.6722, 0.5955], ["Ga", 0.332, 0.1673, 0.5985], ["Ga", 0.4983, 0.5033, 0.5991], ["Ga", 0.6665, 0.835, 0.597], ["Ga", 0.503, 0.0085, 0.5967], ["Ga", 0.6663, 0.3378, 0.5991], ["Ga", 0.8348, 0.6697, 0.5985], ["Ga", 0.8368, 0.1652, 0.5994], ["N", 0.1623, 0.6663, 0.5837], ["N", 0.3327, 0.0017, 0.5837], ["N", 0.1672, 0.1687, 0.584], ["N", 0.3343, 0.5032, 0.5836], ["N", 0.5024, 0.8402, 0.5832], ["N", 0.4988, 0.3354, 0.5851], ["N", 0.6665, 0.6671, 0.5845], ["N", 0.8327, 0.0007, 0.5834], ["N", 0.6734, 0.1747, 0.5847], ["N", 0.8306, 0.5018, 0.584], ["N", 0.9994, 0.8342, 0.5836], ["N", 0.9986, 0.3324, 0.5836], ["Ga", 0.1656, 0.6665, 0.5423], ["Ga", 0.3331, 0.0002, 0.5424], ["Ga", 0.1671, 0.1669, 0.5425], ["Ga", 0.3338, 0.5001, 0.5423], ["Ga", 0.5008, 0.8346, 0.542], ["Ga", 0.5001, 0.3337, 0.5431], ["Ga", 0.6667, 0.6664, 0.5428], ["Ga", 0.8332, 0.0005, 0.5423], ["Ga", 0.6686, 0.1685, 0.5429], ["Ga", 0.8325, 0.5001, 0.5427], ["Ga", 0.9996, 0.833, 0.5424], ["Ga", 0.9994, 0.3328, 0.5424], ["N", 0.0, 0.5, 0.5285], ["N", 0.1667, 0.8333, 0.5285], ["N", 0.0, 0.0, 0.5285], ["N", 0.1667, 0.3333, 0.5285], ["N", 0.3333, 0.6667, 0.5285], ["N", 0.3333, 0.1667, 0.5285], ["N", 0.5, 0.5, 0.5285], ["N", 0.6667, 0.8333, 0.5285], ["N", 0.5, 0.0, 0.5285], ["N", 0.6667, 0.3333, 0.5285], ["N", 0.8333, 0.6667, 0.5285], ["N", 0.8333, 0.1667, 0.5285], ["Ga", 0.0, 0.5, 0.4869], ["Ga", 0.1667, 0.8333, 0.4869], ["Ga", 0.0, 0.0, 0.4869], ["Ga", 0.1667, 0.3333, 0.4869], ["Ga", 0.3333, 0.6667, 0.4869], ["Ga", 0.3333, 0.1667, 0.4869], ["Ga", 0.5, 0.5, 0.4869], ["Ga", 0.6667, 0.8333, 0.4869], ["Ga", 0.5, 0.0, 0.4869], ["Ga", 0.6667, 0.3333, 0.4869], ["Ga", 0.8333, 0.6667, 0.4869], ["Ga", 0.8333, 0.1667, 0.4869], ["N", 0.1667, 0.6667, 0.4732], ["N", 0.3333, 1.0, 0.4732], ["N", 0.1667, 0.1667, 0.4732], ["N", 0.3333, 0.5, 0.4732], ["N", 0.5, 0.8333, 0.4732], ["N", 0.5, 0.3333, 0.4732], ["N", 0.6667, 0.6667, 0.4732], ["N", 0.8333, 1.0, 0.4732], ["N", 0.6667, 0.1667, 0.4732], ["N", 0.8333, 0.5, 0.4732], ["N", 0.0, 0.8333, 0.4732], ["N", 1.0, 0.3333, 0.4732], ["Ga", 0.1667, 0.6667, 0.4316], ["Ga", 0.3333, 1.0, 0.4316], ["Ga", 0.1667, 0.1667, 0.4316], ["Ga", 0.3333, 0.5, 0.4316], ["Ga", 0.5, 0.8333, 0.4316], ["Ga", 0.5, 0.3333, 0.4316], ["Ga", 0.6667, 0.6667, 0.4316], ["Ga", 0.8333, 1.0, 0.4316], ["Ga", 0.6667, 0.1667, 0.4316], ["Ga", 0.8333, 0.5, 0.4316], ["Ga", 0.0, 0.8333, 0.4316], ["Ga", 1.0, 0.3333, 0.4316], ["N", 0.0, 0.5, 0.4179], ["N", 0.1667, 0.8333, 0.4179], ["N", 0.0, 0.0, 0.4179], ["N", 0.1667, 0.3333, 0.4179], ["N", 0.3333, 0.6667, 0.4179], ["N", 0.3333, 0.1667, 0.4179], ["N", 0.5, 0.5, 0.4179], ["N", 0.6667, 0.8333, 0.4179], ["N", 0.5, 0.0, 0.4179], ["N", 0.6667, 0.3333, 0.4179], ["N", 0.8333, 0.6667, 0.4179], ["N", 0.8333, 0.1667, 0.4179], ["Ga", 0.0, 0.5, 0.3763], ["Ga", 0.1667, 0.8333, 0.3763], ["Ga", 0.0, 0.0, 0.3763], ["Ga", 0.1667, 0.3333, 0.3763], ["Ga", 0.3333, 0.6667, 0.3763], ["Ga", 0.3333, 0.1667, 0.3763], ["Ga", 0.5, 0.5, 0.3763], ["Ga", 0.6667, 0.8333, 0.3763], ["Ga", 0.5, 0.0, 0.3763], ["Ga", 0.6667, 0.3333, 0.3763], ["Ga", 0.8333, 0.6667, 0.3763], ["Ga", 0.8333, 0.1667, 0.3763], ["N", 0.1667, 0.6667, 0.3626], ["N", 0.3333, 1.0, 0.3626], ["N", 0.1667, 0.1667, 0.3626], ["N", 0.3333, 0.5, 0.3626], ["N", 0.5, 0.8333, 0.3626], ["N", 0.5, 0.3333, 0.3626], ["N", 0.6667, 0.6667, 0.3626], ["N", 0.8333, 1.0, 0.3626], ["N", 0.6667, 0.1667, 0.3626], ["N", 0.8333, 0.5, 0.3626], ["N", 0.0, 0.8333, 0.3626], ["N", 1.0, 0.3333, 0.3626], ["H", 0.3333, 1.0, 0.3409], ["H", 0.1667, 0.1667, 0.3409], ["H", 0.3333, 0.5, 0.3409], ["H", 0.5, 0.8333, 0.3409], ["H", 0.6667, 0.6667, 0.3409], ["H", 0.6667, 0.1667, 0.3409], ["H", 0.8333, 0.5, 0.3409], ["H", 0.0, 0.8333, 0.3409], ["H", 1.0, 0.3333, 0.3409], ["Ga", 0.9982, 0.4988, 0.0007], ["Ga", 0.1621, 0.8311, 0.9999], ["Ga", 0.0029, 0.9994, 0.9977], ["Ga", 0.1703, 0.3326, 0.9976], ["Ga", 0.3321, 0.6699, 0.998], ["Ga", 0.3322, 0.1656, 0.9994], ["Ga", 0.4995, 0.4972, 0.0019], ["Ga", 0.6577, 0.8236, 0.9994], ["Ga", 0.4973, 0.999, 0.9999], ["Ga", 0.6648, 0.3317, 0.9999], ["Ga", 0.8303, 0.6659, 0.0004], ["Ga", 0.8317, 0.1636, 0.0063], ["N", 0.166, 0.6657, 0.0138], ["N", 0.3299, 0.9981, 0.0132], ["N", 0.1652, 0.1664, 0.0132], ["N", 0.3318, 0.5024, 0.0123], ["N", 0.4968, 0.8323, 0.0137], ["N", 0.4981, 0.3295, 0.0148], ["N", 0.6646, 0.6637, 0.0152], ["N", 0.8301, 0.994, 0.0118], ["N", 0.6657, 0.1649, 0.0141], ["N", 0.8312, 0.4983, 0.0135], ["N", 0.9972, 0.833, 0.0138], ["N", 0.0011, 0.3306, 0.013], ["Ga", 0.1677, 0.6674, 0.055], ["Ga", 0.3325, 0.9999, 0.0548], ["Ga", 0.1667, 0.1668, 0.0546], ["Ga", 0.3331, 0.5009, 0.0545], ["Ga", 0.4991, 0.8326, 0.0549], ["Ga", 0.4994, 0.3325, 0.0555], ["Ga", 0.6666, 0.6661, 0.0558], ["Ga", 0.8332, 0.997, 0.0551], ["Ga", 0.6649, 0.1665, 0.056], ["Ga", 0.8328, 0.5, 0.0551], ["Ga", 0.9999, 0.8334, 0.055], ["Ga", 0.0023, 0.3346, 0.0555], ["N", 0.0, 0.5, 0.0689], ["N", 0.1667, 0.8333, 0.0689], ["N", 0.0, 0.0, 0.0689], ["N", 0.1667, 0.3333, 0.0689], ["N", 0.3333, 0.6667, 0.0689], ["N", 0.3333, 0.1667, 0.0689], ["N", 0.5, 0.5, 0.0689], ["N", 0.6667, 0.8333, 0.0689], ["N", 0.5, 0.0, 0.0689], ["N", 0.6667, 0.3333, 0.0689], ["N", 0.8333, 0.6667, 0.0689], ["N", 0.8333, 0.1667, 0.0689], ["Ga", 0.0, 0.5, 0.1106], ["Ga", 0.1667, 0.8333, 0.1106], ["Ga", 0.0, 0.0, 0.1106], ["Ga", 0.1667, 0.3333, 0.1106], ["Ga", 0.3333, 0.6667, 0.1106], ["Ga", 0.3333, 0.1667, 0.1106], ["Ga", 0.5, 0.5, 0.1106], ["Ga", 0.6667, 0.8333, 0.1106], ["Ga", 0.5, 0.0, 0.1106], ["Ga", 0.6667, 0.3333, 0.1106], ["Ga", 0.8333, 0.6667, 0.1106], ["Ga", 0.8333, 0.1667, 0.1106], ["N", 0.1667, 0.6667, 0.1242], ["N", 0.3333, 1.0, 0.1242], ["N", 0.1667, 0.1667, 0.1242], ["N", 0.3333, 0.5, 0.1242], ["N", 0.5, 0.8333, 0.1242], ["N", 0.5, 0.3333, 0.1242], ["N", 0.6667, 0.6667, 0.1242], ["N", 0.8333, 1.0, 0.1242], ["N", 0.6667, 0.1667, 0.1242], ["N", 0.8333, 0.5, 0.1242], ["N", 0.0, 0.8333, 0.1242], ["N", 1.0, 0.3333, 0.1242], ["Ga", 0.1667, 0.6667, 0.1659], ["Ga", 0.3333, 1.0, 0.1659], ["Ga", 0.1667, 0.1667, 0.1659], ["Ga", 0.3333, 0.5, 0.1659], ["Ga", 0.5, 0.8333, 0.1659], ["Ga", 0.5, 0.3333, 0.1659], ["Ga", 0.6667, 0.6667, 0.1659], ["Ga", 0.8333, 1.0, 0.1659], ["Ga", 0.6667, 0.1667, 0.1659], ["Ga", 0.8333, 0.5, 0.1659], ["Ga", 0.0, 0.8333, 0.1659], ["Ga", 1.0, 0.3333, 0.1659], ["N", 0.0, 0.5, 0.1796], ["N", 0.1667, 0.8333, 0.1796], ["N", 0.0, 0.0, 0.1796], ["N", 0.1667, 0.3333, 0.1796], ["N", 0.3333, 0.6667, 0.1796], ["N", 0.3333, 0.1667, 0.1796], ["N", 0.5, 0.5, 0.1796], ["N", 0.6667, 0.8333, 0.1796], ["N", 0.5, 0.0, 0.1796], ["N", 0.6667, 0.3333, 0.1796], ["N", 0.8333, 0.6667, 0.1796], ["N", 0.8333, 0.1667, 0.1796], ["Ga", 0.0, 0.5, 0.2212], ["Ga", 0.1667, 0.8333, 0.2212], ["Ga", 0.0, 0.0, 0.2212], ["Ga", 0.1667, 0.3333, 0.2212], ["Ga", 0.3333, 0.6667, 0.2212], ["Ga", 0.3333, 0.1667, 0.2212], ["Ga", 0.5, 0.5, 0.2212], ["Ga", 0.6667, 0.8333, 0.2212], ["Ga", 0.5, 0.0, 0.2212], ["Ga", 0.6667, 0.3333, 0.2212], ["Ga", 0.8333, 0.6667, 0.2212], ["Ga", 0.8333, 0.1667, 0.2212], ["N", 0.1667, 0.6667, 0.2349], ["N", 0.3333, 1.0, 0.2349], ["N", 0.1667, 0.1667, 0.2349], ["N", 0.3333, 0.5, 0.2349], ["N", 0.5, 0.8333, 0.2349], ["N", 0.5, 0.3333, 0.2349], ["N", 0.6667, 0.6667, 0.2349], ["N", 0.8333, 1.0, 0.2349], ["N", 0.6667, 0.1667, 0.2349], ["N", 0.8333, 0.5, 0.2349], ["N", 0.0, 0.8333, 0.2349], ["N", 1.0, 0.3333, 0.2349], ["H", 0.3333, 1.0, 0.2566], ["H", 0.1667, 0.1667, 0.2566], ["H", 0.3333, 0.5, 0.2566], ["H", 0.5, 0.8333, 0.2566], ["H", 0.6667, 0.6667, 0.2566], ["H", 0.6667, 0.1667, 0.2566], ["H", 0.8333, 0.5, 0.2566], ["H", 0.0, 0.8333, 0.2566], ["H", 1.0, 0.3333, 0.2566], ["O", 0.4808, 0.5833, 0.9118], ["O", 0.6107, 0.764, 0.9627], ["O", 0.1585, 0.6269, 0.6832], ["O", 0.9674, 0.4805, 0.636], ["Ti", 0.5379, 0.4419, 0.885], ["O", 0.2852, 0.1393, 0.8007], ["Ti", 0.2767, 0.7772, 0.7046], ["In", 0.052, 0.2218, 0.668], ["O", 0.4135, 0.8821, 0.8518], ["O", 0.1136, 0.4582, 0.8521], ["O", 0.6341, 0.848, 0.8467], ["O", 0.6613, 0.8364, 0.6362], ["O", 0.7837, 0.5968, 0.8051], ["O", 0.5562, 0.1489, 0.7385], ["Ti", 0.6514, 0.6542, 0.9406], ["O", 0.1857, 0.3317, 0.9586], ["In", 0.8162, 0.3038, 0.6595], ["Ti", 0.5819, 0.017, 0.7165], ["O", 0.4097, 0.6962, 0.6874], ["O", 0.4253, 0.9561, 0.689], ["O", 0.4455, 0.9654, 0.7954], ["O", 0.879, 0.5636, 0.6955], ["O", 0.8187, 0.3525, 0.7397], ["In", 0.4366, 0.1317, 0.7744], ["Ti", 0.5161, 0.334, 0.9431], ["O", 0.6273, 0.6074, 0.8629], ["O", 0.5825, 0.3318, 0.8609], ["Ti", 0.6323, 0.4749, 0.779], ["In", 0.3572, 0.5257, 0.7725], ["Ti", 0.1662, 0.9993, 0.7255], ["O", 0.2161, 0.1896, 0.7407], ["O", 0.7377, 0.0745, 0.7463], ["O", 0.8545, 0.1596, 0.639], ["In", 0.506, 0.8636, 0.656], ["O", 0.4596, 0.8489, 0.734], ["O", 0.6405, 0.3042, 0.9618], ["In", 0.6642, 0.5293, 0.6622], ["O", 0.5562, 0.8851, 0.9111], ["O", 0.3434, 0.6906, 0.6338], ["In", 0.5585, 0.7195, 0.716], ["Ti", 0.1757, 0.3307, 0.8627], ["O", 0.0216, 0.0066, 0.9591], ["O", 0.0073, 0.4981, 0.9621], ["O", 0.422, 0.5143, 0.7329], ["O", 0.3133, 0.6823, 0.9574], ["O", 0.9636, 0.3215, 0.6895], ["O", 0.4992, 0.9919, 0.9615], ["O", 0.1472, 0.8609, 0.6966], ["In", 0.6855, 0.7187, 0.8237], ["O", 0.582, 0.3102, 0.8022], ["O", 0.3603, 0.3832, 0.8577], ["O", 0.5206, 0.0347, 0.6355], ["O", 0.326, 0.1559, 0.6379], ["Ti", 0.2881, 0.9002, 0.8715], ["O", 0.1792, 0.5813, 0.9102], ["In", 0.2826, 0.4897, 0.9291], ["O", 0.6596, 0.8796, 0.7954], ["Ti", 0.5591, 0.9462, 0.8247], ["Ti", 0.9538, 0.6802, 0.8253], ["O", 0.542, 0.5625, 0.7929], ["O", 0.4946, 0.5107, 0.6388], ["O", 0.1317, 0.8035, 0.9612], ["Ti", 0.6502, 0.3343, 0.7249], ["O", 0.7199, 0.7122, 0.6892], ["O", 0.0148, 0.0351, 0.6889], ["O", 0.3141, 0.1417, 0.6964], ["In", 0.0168, 0.4871, 0.717], ["O", 0.1751, 0.6795, 0.7369], ["Ti", 0.3587, 0.3209, 0.7147], ["O", 0.5005, 0.3293, 0.7517], ["O", 0.6575, 0.3429, 0.6401], ["O", 0.3042, 0.8807, 0.91], ["O", 0.3997, 0.2882, 0.91], ["O", 0.0771, 0.6815, 0.8002], ["O", 0.0607, 0.3783, 0.7519], ["O", 0.0808, 0.9885, 0.904], ["O", 0.8911, 0.516, 0.8477], ["O", 0.2121, 0.3766, 0.8], ["O", 0.9201, 0.8303, 0.8333], ["In", 0.4791, 0.1613, 0.6651], ["O", 0.7682, 0.7796, 0.9137], ["In", 0.853, 0.7109, 0.7225], ["Ti", 0.1073, 0.6468, 0.9407], ["O", 0.5104, 0.4794, 0.9628], ["In", 0.8206, 0.9117, 0.6656], ["In", 0.184, 0.1648, 0.9315], ["O", 0.1716, 0.3547, 0.6357], ["In", 0.1038, 0.4917, 0.8081], ["O", 0.3015, 0.6501, 0.7935], ["In", 0.3994, 0.2403, 0.8363], ["In", 0.0138, 0.6591, 0.659], ["In", 0.6085, 0.7673, 0.8865], ["In", 0.3246, 0.5247, 0.6582], ["O", 0.6475, 0.4808, 0.9169], ["O", 0.2818, 0.0539, 0.8591], ["O", 0.2709, 0.965, 0.7508], ["O", 0.3447, 0.1842, 0.9606], ["Ti", 0.4273, 0.8621, 0.9348], ["O", 0.1591, 0.3072, 0.9007], ["O", 0.2615, 0.36, 0.6894], ["O", 0.9958, 0.0036, 0.6357], ["O", 0.1095, 0.7676, 0.8582], ["O", 0.7363, 0.5291, 0.7465], ["O", 0.7223, 0.7919, 0.7447], ["Ti", 0.7712, 0.9503, 0.7652], ["In", 0.0595, 0.9812, 0.861], ["In", 0.9677, 0.8269, 0.9329], ["O", 0.8408, 0.6709, 0.6384], ["O", 0.6565, 0.2179, 0.6918], ["In", 0.1427, 0.1831, 0.783], ["O", 0.1561, 0.8369, 0.6369], ["O", 0.9994, 0.8909, 0.7419], ["In", 0.7347, 0.3275, 0.8315], ["O", 0.55, 0.3895, 0.697], ["O", 0.9349, 0.1079, 0.7781], ["O", 0.6695, 0.1197, 0.8337], ["O", 0.8906, 0.3434, 0.7989], ["O", 0.8112, 0.6783, 0.9618], ["In", 0.156, 0.9998, 0.6607], ["Ti", 0.8897, 0.263, 0.7637], ["In", 0.2716, 0.7996, 0.774], ["O", 0.0803, 0.1641, 0.8455], ["O", 0.6723, 0.9494, 0.6916], ["O", 0.9888, 0.6566, 0.9144], ["In", 0.0452, 0.5717, 0.8788]]}, "structure_after_r2scan": {"lattice_angstrom": [[9.567, 5.524, 0.0], [-9.567, 5.524, 0.0], [0.0, 0.0, 46.96]], "sites_fractional": [["Ga", 0.9985, 0.4967, 0.5968], ["Ga", 0.1688, 0.8352, 0.5976], ["Ga", 0.002, 0.0011, 0.5966], ["Ga", 0.169, 0.3358, 0.5969], ["Ga", 0.3362, 0.6712, 0.5958], ["Ga", 0.335, 0.1668, 0.5989], ["Ga", 0.5007, 0.5025, 0.5991], ["Ga", 0.6694, 0.834, 0.5965], ["Ga", 0.5049, 0.0068, 0.5969], ["Ga", 0.6686, 0.3365, 0.5989], ["Ga", 0.837, 0.6692, 0.5985], ["Ga", 0.839, 0.1646, 0.5987], ["N", 0.1654, 0.6666, 0.584], ["N", 0.3352, 0.0014, 0.5839], ["N", 0.1705, 0.1686, 0.5841], ["N", 0.3366, 0.5026, 0.5837], ["N", 0.5047, 0.8393, 0.5833], ["N", 0.5012, 0.3347, 0.5853], ["N", 0.6688, 0.6658, 0.5844], ["N", 0.8357, 0.0002, 0.5833], ["N", 0.6746, 0.1733, 0.5847], ["N", 0.8325, 0.5014, 0.5841], ["N", 0.0015, 0.8339, 0.5838], ["N", 0.0013, 0.3324, 0.5835], ["Ga", 0.1661, 0.6667, 0.5423], ["Ga", 0.3334, 0.0003, 0.5424], ["Ga", 0.1676, 0.167, 0.5425], ["Ga", 0.3341, 0.5001, 0.5423], ["Ga", 0.501, 0.8346, 0.542], ["Ga", 0.5002, 0.3335, 0.5431], ["Ga", 0.667, 0.6661, 0.5427], ["Ga", 0.8337, 0.0005, 0.5421], ["Ga", 0.6686, 0.1683, 0.5428], ["Ga", 0.8327, 0.5002, 0.5426], ["Ga", 0.9998, 0.833, 0.5424], ["Ga", 0.9999, 0.3329, 0.5422], ["N", 0.0, 0.5, 0.5285], ["N", 0.1667, 0.8333, 0.5285], ["N", 0.0, 0.0, 0.5285], ["N", 0.1667, 0.3333, 0.5285], ["N", 0.3333, 0.6667, 0.5285], ["N", 0.3333, 0.1667, 0.5285], ["N", 0.5, 0.5, 0.5285], ["N", 0.6667, 0.8333, 0.5285], ["N", 0.5, 0.0, 0.5285], ["N", 0.6667, 0.3333, 0.5285], ["N", 0.8333, 0.6667, 0.5285], ["N", 0.8333, 0.1667, 0.5285], ["Ga", 0.0, 0.5, 0.4869], ["Ga", 0.1667, 0.8333, 0.4869], ["Ga", 0.0, 0.0, 0.4869], ["Ga", 0.1667, 0.3333, 0.4869], ["Ga", 0.3333, 0.6667, 0.4869], ["Ga", 0.3333, 0.1667, 0.4869], ["Ga", 0.5, 0.5, 0.4869], ["Ga", 0.6667, 0.8333, 0.4869], ["Ga", 0.5, 0.0, 0.4869], ["Ga", 0.6667, 0.3333, 0.4869], ["Ga", 0.8333, 0.6667, 0.4869], ["Ga", 0.8333, 0.1667, 0.4869], ["N", 0.1667, 0.6667, 0.4732], ["N", 0.3333, 1.0, 0.4732], ["N", 0.1667, 0.1667, 0.4732], ["N", 0.3333, 0.5, 0.4732], ["N", 0.5, 0.8333, 0.4732], ["N", 0.5, 0.3333, 0.4732], ["N", 0.6667, 0.6667, 0.4732], ["N", 0.8333, 1.0, 0.4732], ["N", 0.6667, 0.1667, 0.4732], ["N", 0.8333, 0.5, 0.4732], ["N", 0.0, 0.8333, 0.4732], ["N", 1.0, 0.3333, 0.4732], ["Ga", 0.1667, 0.6667, 0.4316], ["Ga", 0.3333, 1.0, 0.4316], ["Ga", 0.1667, 0.1667, 0.4316], ["Ga", 0.3333, 0.5, 0.4316], ["Ga", 0.5, 0.8333, 0.4316], ["Ga", 0.5, 0.3333, 0.4316], ["Ga", 0.6667, 0.6667, 0.4316], ["Ga", 0.8333, 1.0, 0.4316], ["Ga", 0.6667, 0.1667, 0.4316], ["Ga", 0.8333, 0.5, 0.4316], ["Ga", 0.0, 0.8333, 0.4316], ["Ga", 1.0, 0.3333, 0.4316], ["N", 0.0, 0.5, 0.4179], ["N", 0.1667, 0.8333, 0.4179], ["N", 0.0, 0.0, 0.4179], ["N", 0.1667, 0.3333, 0.4179], ["N", 0.3333, 0.6667, 0.4179], ["N", 0.3333, 0.1667, 0.4179], ["N", 0.5, 0.5, 0.4179], ["N", 0.6667, 0.8333, 0.4179], ["N", 0.5, 0.0, 0.4179], ["N", 0.6667, 0.3333, 0.4179], ["N", 0.8333, 0.6667, 0.4179], ["N", 0.8333, 0.1667, 0.4179], ["Ga", 0.0, 0.5, 0.3763], ["Ga", 0.1667, 0.8333, 0.3763], ["Ga", 0.0, 0.0, 0.3763], ["Ga", 0.1667, 0.3333, 0.3763], ["Ga", 0.3333, 0.6667, 0.3763], ["Ga", 0.3333, 0.1667, 0.3763], ["Ga", 0.5, 0.5, 0.3763], ["Ga", 0.6667, 0.8333, 0.3763], ["Ga", 0.5, 0.0, 0.3763], ["Ga", 0.6667, 0.3333, 0.3763], ["Ga", 0.8333, 0.6667, 0.3763], ["Ga", 0.8333, 0.1667, 0.3763], ["N", 0.1667, 0.6667, 0.3626], ["N", 0.3333, 1.0, 0.3626], ["N", 0.1667, 0.1667, 0.3626], ["N", 0.3333, 0.5, 0.3626], ["N", 0.5, 0.8333, 0.3626], ["N", 0.5, 0.3333, 0.3626], ["N", 0.6667, 0.6667, 0.3626], ["N", 0.8333, 1.0, 0.3626], ["N", 0.6667, 0.1667, 0.3626], ["N", 0.8333, 0.5, 0.3626], ["N", 0.0, 0.8333, 0.3626], ["N", 1.0, 0.3333, 0.3626], ["H", 0.3333, 1.0, 0.3409], ["H", 0.1667, 0.1667, 0.3409], ["H", 0.3333, 0.5, 0.3409], ["H", 0.5, 0.8333, 0.3409], ["H", 0.6667, 0.6667, 0.3409], ["H", 0.6667, 0.1667, 0.3409], ["H", 0.8333, 0.5, 0.3409], ["H", 0.0, 0.8333, 0.3409], ["H", 1.0, 0.3333, 0.3409], ["Ga", 0.9996, 0.5016, 0.001], ["Ga", 0.1638, 0.8314, 0.9994], ["Ga", 0.0024, 0.9976, 0.9981], ["Ga", 0.1679, 0.3306, 0.9983], ["Ga", 0.3314, 0.6675, 0.9992], ["Ga", 0.3336, 0.1676, 0.999], ["Ga", 0.4977, 0.4979, 0.0005], ["Ga", 0.6586, 0.8268, 0.9992], ["Ga", 0.498, 0.996, 0.9987], ["Ga", 0.6662, 0.3328, 0.9999], ["Ga", 0.8307, 0.6666, 0.0005], ["Ga", 0.832, 0.1646, 0.006], ["N", 0.1671, 0.6674, 0.0144], ["N", 0.333, 0.0, 0.0123], ["N", 0.1657, 0.1649, 0.0132], ["N", 0.3308, 0.4996, 0.0129], ["N", 0.4972, 0.8315, 0.0141], ["N", 0.4993, 0.3324, 0.0141], ["N", 0.6632, 0.6645, 0.0143], ["N", 0.8314, 0.9955, 0.0119], ["N", 0.6647, 0.1645, 0.0135], ["N", 0.8314, 0.4993, 0.0136], ["N", 0.9985, 0.8323, 0.0138], ["N", 0.0007, 0.3319, 0.0131], ["Ga", 0.1677, 0.6678, 0.0553], ["Ga", 0.3331, 0.0001, 0.0544], ["Ga", 0.1669, 0.1665, 0.0547], ["Ga", 0.3332, 0.5005, 0.0547], ["Ga", 0.4992, 0.8328, 0.0551], ["Ga", 0.4994, 0.3332, 0.0552], ["Ga", 0.666, 0.6661, 0.0553], ["Ga", 0.8333, 0.9972, 0.0551], ["Ga", 0.6645, 0.1662, 0.0557], ["Ga", 0.8328, 0.5003, 0.0552], ["Ga", 0.0002, 0.8332, 0.055], ["Ga", 0.0022, 0.3348, 0.0556], ["N", 0.0, 0.5, 0.0689], ["N", 0.1667, 0.8333, 0.0689], ["N", 0.0, 0.0, 0.0689], ["N", 0.1667, 0.3333, 0.0689], ["N", 0.3333, 0.6667, 0.0689], ["N", 0.3333, 0.1667, 0.0689], ["N", 0.5, 0.5, 0.0689], ["N", 0.6667, 0.8333, 0.0689], ["N", 0.5, 0.0, 0.0689], ["N", 0.6667, 0.3333, 0.0689], ["N", 0.8333, 0.6667, 0.0689], ["N", 0.8333, 0.1667, 0.0689], ["Ga", 0.0, 0.5, 0.1106], ["Ga", 0.1667, 0.8333, 0.1106], ["Ga", 0.0, 0.0, 0.1106], ["Ga", 0.1667, 0.3333, 0.1106], ["Ga", 0.3333, 0.6667, 0.1106], ["Ga", 0.3333, 0.1667, 0.1106], ["Ga", 0.5, 0.5, 0.1106], ["Ga", 0.6667, 0.8333, 0.1106], ["Ga", 0.5, 0.0, 0.1106], ["Ga", 0.6667, 0.3333, 0.1106], ["Ga", 0.8333, 0.6667, 0.1106], ["Ga", 0.8333, 0.1667, 0.1106], ["N", 0.1667, 0.6667, 0.1242], ["N", 0.3333, 1.0, 0.1242], ["N", 0.1667, 0.1667, 0.1242], ["N", 0.3333, 0.5, 0.1242], ["N", 0.5, 0.8333, 0.1242], ["N", 0.5, 0.3333, 0.1242], ["N", 0.6667, 0.6667, 0.1242], ["N", 0.8333, 1.0, 0.1242], ["N", 0.6667, 0.1667, 0.1242], ["N", 0.8333, 0.5, 0.1242], ["N", 0.0, 0.8333, 0.1242], ["N", 1.0, 0.3333, 0.1242], ["Ga", 0.1667, 0.6667, 0.1659], ["Ga", 0.3333, 1.0, 0.1659], ["Ga", 0.1667, 0.1667, 0.1659], ["Ga", 0.3333, 0.5, 0.1659], ["Ga", 0.5, 0.8333, 0.1659], ["Ga", 0.5, 0.3333, 0.1659], ["Ga", 0.6667, 0.6667, 0.1659], ["Ga", 0.8333, 1.0, 0.1659], ["Ga", 0.6667, 0.1667, 0.1659], ["Ga", 0.8333, 0.5, 0.1659], ["Ga", 0.0, 0.8333, 0.1659], ["Ga", 1.0, 0.3333, 0.1659], ["N", 0.0, 0.5, 0.1796], ["N", 0.1667, 0.8333, 0.1796], ["N", 0.0, 0.0, 0.1796], ["N", 0.1667, 0.3333, 0.1796], ["N", 0.3333, 0.6667, 0.1796], ["N", 0.3333, 0.1667, 0.1796], ["N", 0.5, 0.5, 0.1796], ["N", 0.6667, 0.8333, 0.1796], ["N", 0.5, 0.0, 0.1796], ["N", 0.6667, 0.3333, 0.1796], ["N", 0.8333, 0.6667, 0.1796], ["N", 0.8333, 0.1667, 0.1796], ["Ga", 0.0, 0.5, 0.2212], ["Ga", 0.1667, 0.8333, 0.2212], ["Ga", 0.0, 0.0, 0.2212], ["Ga", 0.1667, 0.3333, 0.2212], ["Ga", 0.3333, 0.6667, 0.2212], ["Ga", 0.3333, 0.1667, 0.2212], ["Ga", 0.5, 0.5, 0.2212], ["Ga", 0.6667, 0.8333, 0.2212], ["Ga", 0.5, 0.0, 0.2212], ["Ga", 0.6667, 0.3333, 0.2212], ["Ga", 0.8333, 0.6667, 0.2212], ["Ga", 0.8333, 0.1667, 0.2212], ["N", 0.1667, 0.6667, 0.2349], ["N", 0.3333, 1.0, 0.2349], ["N", 0.1667, 0.1667, 0.2349], ["N", 0.3333, 0.5, 0.2349], ["N", 0.5, 0.8333, 0.2349], ["N", 0.5, 0.3333, 0.2349], ["N", 0.6667, 0.6667, 0.2349], ["N", 0.8333, 1.0, 0.2349], ["N", 0.6667, 0.1667, 0.2349], ["N", 0.8333, 0.5, 0.2349], ["N", 0.0, 0.8333, 0.2349], ["N", 1.0, 0.3333, 0.2349], ["H", 0.3333, 1.0, 0.2566], ["H", 0.1667, 0.1667, 0.2566], ["H", 0.3333, 0.5, 0.2566], ["H", 0.5, 0.8333, 0.2566], ["H", 0.6667, 0.6667, 0.2566], ["H", 0.6667, 0.1667, 0.2566], ["H", 0.8333, 0.5, 0.2566], ["H", 0.0, 0.8333, 0.2566], ["H", 1.0, 0.3333, 0.2566], ["O", 0.4964, 0.6469, 0.9154], ["O", 0.621, 0.7916, 0.9611], ["O", 0.1693, 0.6247, 0.6818], ["O", 0.9731, 0.4811, 0.6356], ["Ti", 0.5785, 0.4306, 0.8829], ["O", 0.3164, 0.1233, 0.804], ["Ti", 0.2879, 0.7714, 0.7037], ["In", 0.0504, 0.2077, 0.6664], ["O", 0.4735, 0.8463, 0.8542], ["O", 0.1657, 0.451, 0.8527], ["O", 0.7095, 0.8585, 0.8422], ["O", 0.6706, 0.8329, 0.6356], ["O", 0.8276, 0.5845, 0.8077], ["O", 0.581, 0.1415, 0.7395], ["Ti", 0.6659, 0.6716, 0.9383], ["O", 0.1777, 0.3227, 0.9593], ["In", 0.8272, 0.3051, 0.6593], ["Ti", 0.6047, 0.0127, 0.7164], ["O", 0.4181, 0.6881, 0.6883], ["O", 0.4418, 0.9504, 0.6901], ["O", 0.471, 0.9558, 0.7979], ["O", 0.8948, 0.5597, 0.6961], ["O", 0.8407, 0.3463, 0.7402], ["In", 0.463, 0.1212, 0.7757], ["Ti", 0.5241, 0.3427, 0.9425], ["O", 0.6466, 0.6073, 0.8657], ["O", 0.6416, 0.3335, 0.8615], ["Ti", 0.6731, 0.4666, 0.7808], ["In", 0.4031, 0.5127, 0.7743], ["Ti", 0.1897, 0.9938, 0.7278], ["O", 0.2454, 0.1828, 0.7435], ["O", 0.7776, 0.075, 0.7428], ["O", 0.8592, 0.1593, 0.6381], ["In", 0.5166, 0.8575, 0.656], ["O", 0.4868, 0.8483, 0.7356], ["O", 0.6486, 0.3165, 0.9613], ["In", 0.6662, 0.5199, 0.6621], ["O", 0.6234, 0.9343, 0.9095], ["O", 0.3524, 0.6858, 0.6342], ["In", 0.5719, 0.7134, 0.7163], ["Ti", 0.2259, 0.3234, 0.8628], ["O", 0.0194, 0.9968, 0.9595], ["O", 0.0121, 0.5127, 0.9628], ["O", 0.4439, 0.5034, 0.7327], ["O", 0.3199, 0.669, 0.9594], ["O", 0.9777, 0.3209, 0.6883], ["O", 0.5118, 0.9766, 0.9607], ["O", 0.1605, 0.8554, 0.6977], ["In", 0.7386, 0.7017, 0.8273], ["O", 0.6172, 0.2966, 0.8039], ["O", 0.4091, 0.368, 0.8568], ["O", 0.5239, 0.0271, 0.6359], ["O", 0.3354, 0.1525, 0.6384], ["Ti", 0.3442, 0.8696, 0.8728], ["O", 0.1617, 0.528, 0.9155], ["In", 0.3096, 0.4911, 0.9336], ["O", 0.6865, 0.8944, 0.7909], ["Ti", 0.6024, 0.9389, 0.8224], ["Ti", 0.0075, 0.6709, 0.8259], ["O", 0.5906, 0.5618, 0.7946], ["O", 0.4985, 0.5067, 0.639], ["O", 0.145, 0.8089, 0.9606], ["Ti", 0.6717, 0.328, 0.7258], ["O", 0.7292, 0.6995, 0.6895], ["O", 0.0184, 0.025, 0.6891], ["O", 0.3241, 0.1309, 0.697], ["In", 0.0347, 0.4837, 0.7165], ["O", 0.1997, 0.6717, 0.7363], ["Ti", 0.3699, 0.3138, 0.7145], ["O", 0.5352, 0.3248, 0.755], ["O", 0.6632, 0.3393, 0.6403], ["O", 0.34, 0.8193, 0.9096], ["O", 0.4519, 0.2806, 0.9069], ["O", 0.12, 0.6705, 0.7989], ["O", 0.0893, 0.3731, 0.7493], ["O", 0.1056, 0.9863, 0.9056], ["O", 0.9389, 0.5045, 0.8478], ["O", 0.2503, 0.3673, 0.8006], ["O", 0.9779, 0.819, 0.836], ["In", 0.4899, 0.1554, 0.6657], ["O", 0.7878, 0.7914, 0.9129], ["In", 0.8708, 0.7089, 0.7227], ["Ti", 0.1346, 0.6503, 0.9412], ["O", 0.4973, 0.4892, 0.9604], ["In", 0.8286, 0.8932, 0.6649], ["In", 0.1755, 0.1556, 0.9341], ["O", 0.1766, 0.3491, 0.6359], ["In", 0.1491, 0.4863, 0.8087], ["O", 0.3453, 0.642, 0.7925], ["In", 0.4474, 0.2145, 0.8388], ["In", 0.0207, 0.6578, 0.6589], ["In", 0.6345, 0.7904, 0.8827], ["In", 0.3271, 0.5173, 0.6589], ["O", 0.657, 0.5067, 0.9185], ["O", 0.3363, 0.0299, 0.8625], ["O", 0.2942, 0.9541, 0.7519], ["O", 0.3507, 0.1949, 0.9598], ["Ti", 0.4973, 0.8473, 0.9359], ["O", 0.216, 0.3089, 0.9011], ["O", 0.2703, 0.3481, 0.6896], ["O", 0.0055, 0.0061, 0.6359], ["O", 0.1704, 0.7468, 0.8568], ["O", 0.7649, 0.5268, 0.7473], ["O", 0.7406, 0.783, 0.7437], ["Ti", 0.8071, 0.9504, 0.7627], ["In", 0.1191, 0.9755, 0.8629], ["In", 0.9835, 0.8181, 0.933], ["O", 0.8443, 0.6703, 0.6388], ["O", 0.6715, 0.2117, 0.692], ["In", 0.1709, 0.1666, 0.7875], ["O", 0.1599, 0.8365, 0.6371], ["O", 0.0173, 0.8902, 0.7432], ["In", 0.7829, 0.3203, 0.8303], ["O", 0.5618, 0.3774, 0.6979], ["O", 0.9693, 0.1068, 0.7776], ["O", 0.7024, 0.1102, 0.8336], ["O", 0.9352, 0.3405, 0.7985], ["O", 0.813, 0.6856, 0.9621], ["In", 0.1659, 0.9993, 0.6619], ["Ti", 0.9249, 0.2594, 0.7624], ["In", 0.3171, 0.7907, 0.7721], ["O", 0.1322, 0.1544, 0.8457], ["O", 0.6842, 0.9368, 0.6909], ["O", 0.0266, 0.6677, 0.9124], ["In", 0.0823, 0.5563, 0.8801]]}, "definitions": "The barrier for holes is the channel's valence edge less the insulator's, and that for electrons is the insulator's conduction edge less the channel's. By our own rule, the glass's valence edge passes over one filled level for every 20 anions, which in oxides usually puts it 0.2 to 0.7 eV under the highest, and with nitrogen can put it further. Its conduction edge passes over up to as many empty levels that are spread over fewer than ten atoms.", "run_times": ["r²SCAN and HSE06 on the channel's crystal (4 atoms): 11 s on 16 vCPUs (Intel Xeon).", "melt, quench and vibrations of the glass with PET-MAD, 6 runs (108 atoms): 738 to 2,748 s each on 4 vCPUs (AMD EPYC, Intel Xeon).", "r²SCAN relaxation of the glass in the DFT code, 6 runs (108 atoms): 266 to 1,177 s each on 16 vCPUs (Intel Xeon).", "levels of the glass in the DFT code, once with HSE06 and twice with dielectric-dependent PBE0, 6 runs (108 atoms): 435 to 688 s each on 16 vCPUs (Intel Xeon).", "melt and quench of the insulator on the channel with PET-MAD, 10 runs (293 atoms): 1,231 to 5,311 s each on 16 vCPUs (AMD EPYC).", "r²SCAN relaxation of the stack in the DFT code, 10 runs (383 atoms): 418 to 805 s each on 16 vCPUs (Intel Xeon)."]}